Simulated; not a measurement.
{"formula": "Ba2NbF8", "space_group": "Cm", "property": "spontaneous polarisation and its reversal", "method": {"name": "r²SCAN, by the Berry phase along a path from a relaxed non-polar structure, at 0 K", "program": "The DFT code, with our own scripts for that structure, the path, the branch and the barrier", "known_error": "In our tests on 22 ferroelectric phases, the polarisation at 0 K was typically 28% from the one measured at finite temperature and usually too high, by half or more in all five with barriers under 5 meV per atom. At worst it was 6.6 times the measured one in SrBi₂Ta₂O₉ and 3.5 times in Sn₂P₂S₆, or 1.9 and 2.3 times other published values, which we took up only after seeing those misses. No measurement tests the barrier or the field."}, "notes": ["The polarisation is the change from the reference, a non-polar structure halfway to the reversed crystal, on the one branch that the Berry phase follows over 7 points of a path from there to the crystal, which are interpolated and not relaxed. It is the charge that this route carries, and one that moves other atoms, or turns whole molecules, can give another size or the opposite sign.", "The components add as vectors along the cell's oblique axes, and so aren't projections.", "The reference was relaxed with its symmetry held, and is given with its own axes, origin and order of sites.", "The ideal field comes from the path's steepest slope of the energy against the polarisation, with the whole crystal turning over at once. Real crystals switch at far lower fields, by moving the walls between domains, if they don't break down first.", "Of two far references that were found, DFT was given only the one that a learned potential, PET-OMat, chose after relaxing each itself. No value here is the potential's.", "References were sought only in the cell of the crystal's magnetic order. An antipolar order that needs a larger cell wasn't tried, and could lie far lower, even below the crystal.", "The remaining notes are on the crystal's structure and ground state.", "r²SCAN can choose the wrong magnetic order, or give one to a crystal that really has none."], "caution": "Some of these results are doubtful; see the notes after them.", "values": {"spontaneous_polarisation_μC_per_cm2": 13.0, "switching_barrier_upper_bound_meV_per_atom": 18.7, "polar_well_depth_upper_bound_meV_per_atom": 1.2, "ideal_switching_field_upper_bound_MV_per_cm": 50.5, "its_components_along_the_axes_μC_per_cm2": {"a": 4.3, "c": 14.9}, "quanta_between_branches_μC_per_cm2": {"a": 60.3, "c": 39.4}, "shifts_along_the_polarisation_Å": {"Ba": 0.07, "Nb": 0.3, "F1": -0.09, "F2": -0.42, "F3": 0.02, "F4": 0.19, "F5": 0.04}, "reference_band_gap_eV": 1.05, "reference_energy_above_the_crystal_meV_per_atom": 1.2, "reference_structure": {"space_group": "P-1", "cell": {"a": 4.631, "b": 5.088, "c": 7.947, "alpha": 106.57, "beta": 105.68, "gamma": 95.09}, "sites": [["Ba", "2i", 0.3193, 0.3443, 0.6631], ["Nb", "1a", 0, 0, 0], ["F", "2i", 0.066, 0.2882, 0.2437], ["F", "2i", 0.1662, 0.7808, 0.1589], ["F", "2i", 0.2848, 0.7867, 0.5348], ["F", "2i", 0.3835, 0.2285, 0.0127]]}}, "structure": {"cell": {"a": 6.383, "b": 15.498, "c": 4.175, "beta": 124.74}, "sites": [["Ba", "4b", 0, 0.165, 0], ["Nb", "2a", 0.4882, 0, 0.0514], ["F", "2a", 0.1749, 0, 0.0623], ["F", "2a", 0.6073, 0, 0.6645], ["F", "4b", 0.2689, 0.4139, 0.3122], ["F", "4b", 0.2888, 0.1034, 0.7391], ["F", "4b", 0.5002, 0.2312, 0.4941]], "relaxed_in": "r²SCAN", "starting_structure": "a calculated one from the Alexandria database"}, "ground_state": {"method": "r²SCAN", "program": "dft", "energy_above_hull_meV_per_atom": 55, "magnetic_order": "antiferromagnetic"}, "notes_on_the_results": {"notes": ["The shifts of the crystal's sites run from the reference to the crystal, and are measured from the mean of the F atoms. The largest shift in any direction is 0.82 Å, of F.", "The path has a hump, 40% of the way from the crystal to the reference. It may be far smaller or absent on a better path, and another route could be easier. Without the hump, the barrier would be the reference's own height.", "The path has a gap at every point that was calculated.", "Another reference, in space group Immm, lies 61.6 meV per atom above the crystal. It gives no polarisation, since the electrons' state and its Berry phase couldn't be followed smoothly to it.", "The search went on to far references, which take a large shear, or a shift of over 1.2 Å for some atom or 0.56 Å as a root mean square. Their paths' values are printed only for comparison, since a real crystal may well not switch by so long a route.", "A far one, in space group P-1, lies 1.5 meV per atom above the crystal. Its unrelaxed path's barrier is 281 meV per atom, and it carries 52.4 μC/cm².", "The remaining notes are on the crystal's structure and ground state.", "Without a U, the gap in r²SCAN of a compound with moments on an open d shell can be several times too narrow."]}, "run_times": {"this_property": ["r²SCAN relaxation, 7 runs (22 atoms, spin-polarised): from 13 s (72 k-points, 2 steps) to 69 s (60 k-points, 15 steps) on 16 vCPUs, summing to 3.6 min.", "r²SCAN single point, 2 runs (22 atoms, spin-polarised): 18 s (140 k-points) and 44 s (128 k-points) on 16 vCPUs.", "r²SCAN single point with band energies, 6 runs (22 atoms, spin-polarised): from 26 s (128 k-points, bands at 36 k-points) to 90 s (128 k-points, bands at 215 k-points) on 16 vCPUs, summing to 4.4 min.", "r²SCAN single point with Berry-phase polarisation, 38 runs (22 atoms, spin-polarised): from 9 s (60 k-points) to 99 s (72 k-points) on 16 vCPUs, summing to 22 min.", "The learned potential PET-OMat, screening of polarisation-switching paths (22 atoms, 2 paths): 19 s on 4 vCPUs (Intel Xeon).", "Together these used 8.3 vCPU-hours."]}}